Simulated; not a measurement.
{"series": "Ions by the loss of X from SnClX2, in the gas", "what_changes": "the ligand X", "about": "These values are gathered from the members' own records, and the series may have further members that aren't given here. A pair of members is compared in the methods that have both. The methods disagree on it if two put it in opposite orders, each by more than any stated margin, and it's otherwise too close to tell if one is within that margin. Signs are counted likewise. A percentage is null where the mean size is within the margin. Agreement between methods doesn't show that they're right.", "quantities": [{"quantity": "the threshold at 0 K of dissociative attachment, with the electron on what is lost, in eV", "methods_and_checks": ["A threshold is the least energy that an electron has to bring for the parts at rest, with no barrier or resonance calculated, and a negative one means that the step gives out energy. Single points in PySCF, in a triple-zeta basis with diffuse functions (quadruple zeta for CCSD(T)), on ωB97X-D3(BJ) structures, with a shared spin–orbit shift and, unless the value is vertical, zero-point energy. A member may never have been made. Each ion has the lowest form that any start reached. Other isomers weren't searched for, and may lie lower. Thresholds of attachment aren't checked against measurements."], "members": [{"member": "e⁻ + SnH2Cl → SnHCl + H⁻ (X = H)", "ωB97M-V": 0.83, "PBE0-D3(BJ)": 0.99, "r²SCAN-D4": 1.01, "B2GP-PLYP-D3(BJ)": 0.96, "CCSD(T)": 0.83}, {"member": "e⁻ + SnEt2Cl → SnEtCl + C2H5⁻ (X = Et)", "ωB97M-V": 1.49, "PBE0-D3(BJ)": 1.65, "r²SCAN-D4": 1.63, "B2GP-PLYP-D3(BJ)": 1.52, "CCSD(T)": 1.48}, {"member": "e⁻ + SnF2Cl → SnFCl + F⁻ (X = F)", "ωB97M-V": -0.59, "PBE0-D3(BJ)": -0.5, "r²SCAN-D4": -0.35, "B2GP-PLYP-D3(BJ)": -0.71, "CCSD(T)": -0.61}, {"member": "e⁻ + SnClBr2 → SnClBr + Br⁻ (X = Br)", "ωB97M-V": -1.91, "PBE0-D3(BJ)": -1.77, "r²SCAN-D4": -1.74, "B2GP-PLYP-D3(BJ)": -1.9, "CCSD(T)": -1.95}, {"member": "e⁻ + SnClI2 → SnClI + I⁻ (X = I)", "ωB97M-V": -2.08, "PBE0-D3(BJ)": -1.93, "r²SCAN-D4": -1.93, "B2GP-PLYP-D3(BJ)": -2.0, "CCSD(T)": -2.1}, {"member": "e⁻ + SnCl(NH2)2 → SnCl(NH2) + NH2⁻ (X = NH2, amido)", "ωB97M-V": 0.51, "PBE0-D3(BJ)": 0.67, "r²SCAN-D4": 0.7, "B2GP-PLYP-D3(BJ)": 0.46, "CCSD(T)": 0.43}, {"member": "e⁻ + SnCl(NMe2)2 → SnCl(NMe2) + NMe2⁻ (X = NMe2, dimethylamido)", "ωB97M-V": 0.18, "PBE0-D3(BJ)": 0.3, "r²SCAN-D4": 0.34, "B2GP-PLYP-D3(BJ)": 0.19}, {"member": "e⁻ + SnCl(OH)2 → SnCl(OH) + OH⁻ (X = OH, hydroxo)", "ωB97M-V": 0.04, "PBE0-D3(BJ)": 0.18, "r²SCAN-D4": 0.26, "B2GP-PLYP-D3(BJ)": -0.05, "CCSD(T)": -0.02}], "agreement": {"margin": 0.05, "all methods": {"on_each_member's_sign": {"agree": 7, "disagree": 0, "too_close_to_tell": 1}, "on_each_pair's_order": {"agree": 28, "disagree": 0}}, "PBE0-D3(BJ) against ωB97M-V": {"on_each_member's_sign": {"agree": 7, "disagree": 0, "too_close_to_tell": 1}, "on_each_pair's_order": {"agree": 28, "disagree": 0}, "mean_difference": 0.14, "mean_absolute_difference_as_percent_of_the_mean_size": 14.7, "mean_absolute_difference_in_changes_between_members_as_percent_of_their_mean_size": 1.8}, "r²SCAN-D4 against ωB97M-V": {"on_each_member's_sign": {"agree": 7, "disagree": 0, "too_close_to_tell": 1}, "on_each_pair's_order": {"agree": 28, "disagree": 0}, "mean_difference": 0.181, "mean_absolute_difference_as_percent_of_the_mean_size": 19.0, "mean_absolute_difference_in_changes_between_members_as_percent_of_their_mean_size": 2.7}, "B2GP-PLYP-D3(BJ) against ωB97M-V": {"on_each_member's_sign": {"agree": 7, "disagree": 0, "too_close_to_tell": 1}, "on_each_pair's_order": {"agree": 28, "disagree": 0}, "mean_difference": 0.0, "mean_absolute_difference_as_percent_of_the_mean_size": 6.8, "mean_absolute_difference_in_changes_between_members_as_percent_of_their_mean_size": 6.7}, "CCSD(T) against ωB97M-V": {"on_each_member's_sign": {"agree": 6, "disagree": 0, "too_close_to_tell": 1}, "on_each_pair's_order": {"agree": 21, "disagree": 0}, "mean_difference": -0.0329, "mean_absolute_difference_as_percent_of_the_mean_size": 3.1, "mean_absolute_difference_in_changes_between_members_as_percent_of_their_mean_size": 2.1}}}, {"quantity": "the threshold at 0 K of dissociative ionisation, in eV", "methods_and_checks": ["A threshold is the least energy that an electron has to bring for the parts at rest, with no barrier or resonance calculated, and a negative one means that the step gives out energy. Single points in PySCF, in a triple-zeta basis with diffuse functions (quadruple zeta for CCSD(T)), on ωB97X-D3(BJ) structures, with a shared spin–orbit shift and, unless the value is vertical, zero-point energy. A member may never have been made. Each ion has the lowest form that any start reached. Other isomers weren't searched for, and may lie lower. The check that follows covers only the members that are marked as within it. On 16 measured thresholds of dissociative ionisation (of halomethanes, three hydrides and three carbonyls), ωB97M-V is off by a mean of 0.25 eV (2.1%), which passes the limit of 3% that was set beforehand, as do its trends."], "members": [{"member": "e⁻ + SnH2Cl → SnHCl⁺ (rearranged) + H + 2 e⁻ (X = H)", "note": "SnHCl⁺ has 1 stretched or broken Sn–H bond (3.25 Å) and 1 new Cl–H contact at a bonding distance (1.29 Å). So this value isn't comparable with an intact ion's.", "ωB97M-V": 10.08, "PBE0-D3(BJ)": 10.07, "r²SCAN-D4": 10.29, "B2GP-PLYP-D3(BJ)": 9.94, "CCSD(T)": 10.11}, {"member": "e⁻ + SnEt2Cl → SnEtCl⁺ + C2H5 + 2 e⁻ (X = Et)", "ωB97M-V": 9.36, "PBE0-D3(BJ)": 9.24, "r²SCAN-D4": 9.08, "B2GP-PLYP-D3(BJ)": 9.26, "CCSD(T)": 9.45}, {"member": "e⁻ + SnF2Cl → SnFCl⁺ + F + 2 e⁻ (X = F)", "ωB97M-V": 13.16, "PBE0-D3(BJ)": 13.04, "r²SCAN-D4": 13.23, "B2GP-PLYP-D3(BJ)": 13.11, "CCSD(T)": 13.23}, {"member": "e⁻ + SnClBr2 → SnClBr⁺ + Br + 2 e⁻ (X = Br)", "ωB97M-V": 11.02, "PBE0-D3(BJ)": 11.09, "r²SCAN-D4": 11.17, "B2GP-PLYP-D3(BJ)": 11.05, "CCSD(T)": 11.06}, {"member": "e⁻ + SnClI2 → SnClI⁺ + I + 2 e⁻ (X = I)", "ωB97M-V": 10.01, "PBE0-D3(BJ)": 10.16, "r²SCAN-D4": 10.2, "B2GP-PLYP-D3(BJ)": 10.08, "CCSD(T)": 10.07}, {"member": "e⁻ + SnCl(NH2)2 → SnCl(NH2)⁺ + NH2 + 2 e⁻ (X = NH2, amido)", "ωB97M-V": 10.21, "PBE0-D3(BJ)": 10.16, "r²SCAN-D4": 10.17, "B2GP-PLYP-D3(BJ)": 10.11, "CCSD(T)": 10.25}, {"member": "e⁻ + SnCl(NMe2)2 → SnCl(NMe2)⁺ + NMe2 + 2 e⁻ (X = NMe2, dimethylamido)", "note": "SnCl(NMe2)⁺ keeps 1 imaginary mode, of up to 70i cm⁻¹, which pushing the atoms that way didn't remove.", "ωB97M-V": 8.5, "PBE0-D3(BJ)": 8.45, "r²SCAN-D4": 8.47, "B2GP-PLYP-D3(BJ)": 8.57}, {"member": "e⁻ + SnCl(OH)2 → SnCl(OH)⁺ + OH + 2 e⁻ (X = OH, hydroxo)", "ωB97M-V": 11.52, "PBE0-D3(BJ)": 11.41, "r²SCAN-D4": 11.48, "B2GP-PLYP-D3(BJ)": 11.49, "CCSD(T)": 11.61}], "agreement": {"margin": 0.05, "all methods": {"on_each_member's_sign": {"agree": 8, "disagree": 0}, "on_each_pair's_order": {"agree": 25, "disagree": 2, "too_close_to_tell": 1}}, "PBE0-D3(BJ) against ωB97M-V": {"on_each_member's_sign": {"agree": 8, "disagree": 0}, "on_each_pair's_order": {"agree": 26, "disagree": 1, "too_close_to_tell": 1}, "mean_difference": -0.03, "mean_absolute_difference_as_percent_of_the_mean_size": 0.8, "mean_absolute_difference_in_changes_between_members_as_percent_of_their_mean_size": 6.7}, "r²SCAN-D4 against ωB97M-V": {"on_each_member's_sign": {"agree": 8, "disagree": 0}, "on_each_pair's_order": {"agree": 26, "disagree": 1, "too_close_to_tell": 1}, "mean_difference": 0.0288, "mean_absolute_difference_as_percent_of_the_mean_size": 1.2, "mean_absolute_difference_in_changes_between_members_as_percent_of_their_mean_size": 11.3}, "B2GP-PLYP-D3(BJ) against ωB97M-V": {"on_each_member's_sign": {"agree": 8, "disagree": 0}, "on_each_pair's_order": {"agree": 26, "disagree": 1, "too_close_to_tell": 1}, "mean_difference": -0.0312, "mean_absolute_difference_as_percent_of_the_mean_size": 0.7, "mean_absolute_difference_in_changes_between_members_as_percent_of_their_mean_size": 5.9}, "CCSD(T) against ωB97M-V": {"on_each_member's_sign": {"agree": 7, "disagree": 0}, "on_each_pair's_order": {"agree": 20, "disagree": 0, "too_close_to_tell": 1}, "mean_difference": 0.06, "mean_absolute_difference_as_percent_of_the_mean_size": 0.6, "mean_absolute_difference_in_changes_between_members_as_percent_of_their_mean_size": 2.0}}}, {"quantity": "the threshold at 0 K of dissociative attachment, with the electron on what remains, in eV", "methods_and_checks": ["A threshold is the least energy that an electron has to bring for the parts at rest, with no barrier or resonance calculated, and a negative one means that the step gives out energy. Single points in PySCF, in a triple-zeta basis with diffuse functions (quadruple zeta for CCSD(T)), on ωB97X-D3(BJ) structures, with a shared spin–orbit shift and, unless the value is vertical, zero-point energy. A member may never have been made. Each ion has the lowest form that any start reached. Other isomers weren't searched for, and may lie lower. Thresholds of attachment aren't checked against measurements."], "members": [{"member": "e⁻ + SnH2Cl → SnHCl⁻ + H (X = H)", "ωB97M-V": 0.19, "PBE0-D3(BJ)": 0.13, "r²SCAN-D4": 0.16, "B2GP-PLYP-D3(BJ)": 0.09, "CCSD(T)": 0.14}, {"member": "e⁻ + SnEt2Cl → SnEtCl⁻ + C2H5 (X = Et)", "ωB97M-V": 0.01, "PBE0-D3(BJ)": -0.01, "r²SCAN-D4": -0.16, "B2GP-PLYP-D3(BJ)": -0.02, "CCSD(T)": 0.0}, {"member": "e⁻ + SnF2Cl → SnFCl⁻ + F (X = F)", "ωB97M-V": 1.4, "PBE0-D3(BJ)": 1.34, "r²SCAN-D4": 1.52, "B2GP-PLYP-D3(BJ)": 1.33, "CCSD(T)": 1.4}, {"member": "e⁻ + SnClBr2 → SnClBr⁻ + Br (X = Br)", "ωB97M-V": -0.34, "PBE0-D3(BJ)": -0.18, "r²SCAN-D4": -0.12, "B2GP-PLYP-D3(BJ)": -0.29, "CCSD(T)": -0.34}, {"member": "e⁻ + SnClI2 → SnClI⁻ + I (X = I)", "ωB97M-V": -0.95, "PBE0-D3(BJ)": -0.74, "r²SCAN-D4": -0.74, "B2GP-PLYP-D3(BJ)": -0.8, "CCSD(T)": -0.93}, {"member": "e⁻ + SnCl(NH2)2 → SnCl(NH2)⁻ + NH2 (X = NH2, amido)", "ωB97M-V": 0.33, "PBE0-D3(BJ)": 0.34, "r²SCAN-D4": 0.32, "B2GP-PLYP-D3(BJ)": 0.3, "CCSD(T)": 0.31}, {"member": "e⁻ + SnCl(NMe2)2 → SnCl(NMe2)⁻ + NMe2 (X = NMe2, dimethylamido)", "ωB97M-V": -0.23, "PBE0-D3(BJ)": -0.18, "r²SCAN-D4": -0.16, "B2GP-PLYP-D3(BJ)": -0.13}, {"member": "e⁻ + SnCl(OH)2 → SnCl(OH)⁻ + OH (X = OH, hydroxo)", "ωB97M-V": 0.69, "PBE0-D3(BJ)": 0.67, "r²SCAN-D4": 0.75, "B2GP-PLYP-D3(BJ)": 0.67, "CCSD(T)": 0.71}], "agreement": {"margin": 0.05, "all methods": {"on_each_member's_sign": {"agree": 7, "disagree": 0, "too_close_to_tell": 1}, "on_each_pair's_order": {"agree": 25, "disagree": 0, "too_close_to_tell": 3}}, "PBE0-D3(BJ) against ωB97M-V": {"on_each_member's_sign": {"agree": 7, "disagree": 0, "too_close_to_tell": 1}, "on_each_pair's_order": {"agree": 27, "disagree": 0, "too_close_to_tell": 1}, "mean_difference": 0.0338, "mean_absolute_difference_as_percent_of_the_mean_size": 14.3, "mean_absolute_difference_in_changes_between_members_as_percent_of_their_mean_size": 13.8}, "r²SCAN-D4 against ωB97M-V": {"on_each_member's_sign": {"agree": 7, "disagree": 0, "too_close_to_tell": 1}, "on_each_pair's_order": {"agree": 25, "disagree": 0, "too_close_to_tell": 3}, "mean_difference": 0.0588, "mean_absolute_difference_as_percent_of_the_mean_size": 21.5, "mean_absolute_difference_in_changes_between_members_as_percent_of_their_mean_size": 18.5}, "B2GP-PLYP-D3(BJ) against ωB97M-V": {"on_each_member's_sign": {"agree": 7, "disagree": 0, "too_close_to_tell": 1}, "on_each_pair's_order": {"agree": 28, "disagree": 0}, "mean_difference": 0.00625, "mean_absolute_difference_as_percent_of_the_mean_size": 13.3, "mean_absolute_difference_in_changes_between_members_as_percent_of_their_mean_size": 12.1}, "CCSD(T) against ωB97M-V": {"on_each_member's_sign": {"agree": 6, "disagree": 0, "too_close_to_tell": 1}, "on_each_pair's_order": {"agree": 21, "disagree": 0}, "mean_difference": -0.00571, "mean_absolute_difference_as_percent_of_the_mean_size": 3.1, "mean_absolute_difference_in_changes_between_members_as_percent_of_their_mean_size": 3.2}}}]}